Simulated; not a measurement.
{"formula": "ZnP4", "space_group": "P4_12_12", "property": "point defect", "of": {"defect": "N on P's site", "site": ["P", "8b", 0.0122, 0.8988, 0.1251]}, "method": {"name": "HSE06 supercell at one k-point, with the atoms held where r²SCAN left them after a search in PBEsol, and corrected for its size", "program": "VASP 6.6.1, with our DFT code for the band gap and the permittivities, and pydefect 0.10.1 for the correction"}, "notes": ["An electron that might trap itself beside it wasn't sought. Only the nearest neighbours are listed, so longer bonds may be left out.", "The remaining notes are on the crystal's structure and ground state.", "The gap in r²SCAN is typically 20 to 30% too narrow, by our tests."], "values": {"host_band_gap_eV": 1.55, "stable_charges": [0], "transition_levels": []}, "structure": {"cell": {"a": 5.021, "c": 14.531}, "sites": [["Zn", "4a", 0.1969, 0.1969, 0], ["P", "8b", 0.0122, 0.8988, 0.1251], ["P", "8b", 0.0748, 0.6813, 0.799]], "relaxed_in": "r²SCAN", "starting_structure": "a calculated one from the Materials Project"}, "ground_state": {"method": "r²SCAN", "program": "our DFT code", "energy_above_hull_meV_per_atom": 49, "magnetic_order": "none"}, "notes_on_the_results": {"notes": ["Charges from +2 to −2 were calculated, in a supercell of 80 atoms whose images lie 10.0 Å apart. There, at one mean-value k-point, away from Γ, VASP relaxed 17 defect structures with PBEsol, and then, with r²SCAN, the best at each charge that the defect held. A relaxation stops, often at its first step in the second functional, once it is predicted to gain under 4 meV more in the first or 8 meV in the second, and that gain is counted. One that runs out of steps may have up to 50 meV left. The size correction (after Kumagai and Oba) uses a static permittivity of 18 to 76 by axis. Of two sites it is on the one that is lowest at a charge of 0, by 0.36 eV in PBEsol. Its other charges were started only there, and on another site its levels may differ.", "VASP then ran HSE06 on two of the defect's structures and on the perfect cell, with the atoms held. Those are the states that were stable in r²SCAN or might become so, and the hybrid hasn't tested any other charge. The valence-band top is the perfect cell's highest level, moved by r²SCAN's step from its k-point to the true top, and the gap of 1.6 eV is HSE06's by our DFT code.", "The defect is neutral at every Fermi level, with no level found in the gap. No positive state was found to be stable in the gap. No negative state was found to be stable in the gap (though the crossing (0/−2) lies only 0.09 eV inside the conduction band).", "Counting from the valence-band top, the study from r²SCAN's energies, in the same gap, has (0/−2) unsettled at 1.55 eV.", "At a charge of 0, it has 2 P at 1.66 Å, where P had 2 P at 2.19 Å and 2 Zn at 2.54 Å (of which 2 Zn are now 2.87 to 3.06 Å away), and lies 0.5 Å off the site."], "on_the_method": {"known_error": "This sort of defect wasn't checked systematically, but donors' levels deeper than 0.1 eV were 0.3 eV from measured ones on average, and anion vacancies' 0.5 eV."}}, "run_times": {"this_property": ["Our DFT code, r²SCAN single point (20 atoms, 32 k-points): 12 s on 4 vCPUs (AMD EPYC).", "Our DFT code, HSE06 single point with band energies (20 atoms, 50 k-points, bands at 4 k-points): 4.1 min on 16 vCPUs (AMD EPYC).", "Our DFT code, r²SCAN single point with band energies (20 atoms, 50 k-points, bands at 4 k-points): 13 s on 4 vCPUs (AMD EPYC).", "Our DFT code, r²SCAN DFPT Γ-point phonons, permittivity and Born charges with their ground state (20 atoms, 72 k-points, further k-points of its own for the field's response): 92 s on 16 vCPUs (AMD EPYC).", "Our DFT code, r²SCAN DFPT Γ-point phonons with their ground state (20 atoms, 256 k-points): 2.6 min on 16 vCPUs (AMD EPYC).", "pydefect, finite-size charge corrections, 15 runs: 2 to 4 s each on 4 vCPUs (AMD EPYC), summing to 38 s.", "Its runs, timed or not, include those on the perfect crystal, and the semilocal search for the defect's structures."]}}